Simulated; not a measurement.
{"formula": "YBiO3", "space_group": "R3c", "property": "point defect", "of": {"defect": "N on O's site"}, "method": {"name": "r²SCAN supercell at one k-point, searched from several starting structures in PBEsol, corrected for its size, and set against HSE06's band edges", "program": "VASP 6.6.1, with our DFT code for the band edges and the permittivity, and pydefect 0.10.1 for the correction", "known_error": "Twenty-four acceptors' levels were 0.26 eV from measured ones on average, and mostly too deep; formation energies were 0.5 eV off for Schottky and Frenkel pairs, nearly all in halides, and a like calculation of neutral oxygen vacancies was 0.8 eV off."}, "notes": ["Charges from +3 to −1 were calculated, in a supercell of 60 atoms whose images lie 10.5 Å apart. There, at one mean-value k-point, away from Γ, VASP relaxed 16 defect structures with PBEsol, and then, with r²SCAN, the best at each charge that the defect held. A relaxation stops, often at its first step in the second functional, once it is predicted to gain under 4 meV more in the first or 8 meV in the second, and that gain is counted. One that runs out of steps may have up to 50 meV left. The size correction (after Kumagai and Oba) uses a static permittivity of 21 to 26 by axis.", "The remaining notes are on the crystal's structure and ground state.", "With spin–orbit coupling a gap in r²SCAN is usually too narrow, so it needn't be nearer the real one than the gap without."], "caution": "Some of these results are doubtful; see the notes after them.", "structure": {"cell": {"a": 6.055, "c": 15.025}, "sites": [["Y", "6a", 0, 0, 0], ["Bi", "6a", 0, 0, 0.2119], ["O", "18b", 0.0464, 0.2907, 0.1118]], "relaxed_in": "r²SCAN", "starting_structure": "a calculated one from the Materials Project"}, "values": {"host_band_gap_eV": 4.3, "stable_charges": [3, 1, 0, -1], "further_charges_may_be_stable": true, "transition_levels": [{"charges": "+3/+1", "above_valence_band_eV": 1.09, "below_conduction_band_eV": 3.21}, {"charges": "+1/0", "above_valence_band_eV": 1.27, "below_conduction_band_eV": 3.03}, {"charges": "0/-1", "above_valence_band_eV": 1.3, "below_conduction_band_eV": 3.0}], "formation_energy_with_fermi_level_at_valence_band_top_eV": {"+3": 0.25, "+2": 1.45, "+1": 2.43, "0": 3.7, "-1": 5.0}, "formation_energy_with_fermi_level_in_mid_gap_eV": 2.85, "growth_for_these_energies": {"favours_the_defect": "most", "chemical_potentials_from_elements_at_0_K_eV": {"N": -1.03, "O": -2.21}, "in_equilibrium_with": ["the phases into which the crystal would decompose, in its place", "elemental Bi", "N₂ gas at 1000 K and 1 bar", "solid Y₂O₃ from the Materials Project", "solid Y₃Bi₅O₁₂ (structure by analogy)"]}, "unpaired_electrons": {"+3": 2, "+1": 0, "0": 1, "-1": 0}, "capture_of_a_carrier": {"charge_before": 0, "captures": "electron", "zero_phonon_line_eV": 3.0, "relaxation_energy_eV": 0.99, "mean_phonon_energy_meV": 43, "huang_rhys_factor": 23.3, "classical_barrier_to_nonradiative_capture_eV": 1.02, "emission_peak_if_radiative_eV": 2.01, "emission_width_at_300_K_eV": 0.59}}, "ground_state": {"method": "r²SCAN", "program": "our DFT code", "energy_above_hull_meV_per_atom": 65, "magnetic_order": "none"}, "notes_on_the_results": {"notes": ["Aligned by the mean electrostatic potential, HSE06's valence-band top lies 0.55 eV below r²SCAN's, and its conduction-band bottom 0.18 eV above r²SCAN's, whose gap is 3.57 eV with the supercell's settings. These values leave out spin–orbit coupling, which narrows the ground state's gap by 0.46 eV. Unless it is said below, a deep level stays put while those edges move, so its depth changes by that edge's shift.", "The level (+3/+1) takes more than one electron at once (negative U), and there the charge +2 lies 0.11 eV higher.", "At a charge of −1, it has 2 Bi at 2.21 Å and 2 Y at 2.30 to 2.42 Å, where O had 2 Y at 2.22 to 2.35 Å and 2 Bi at 2.22 to 2.64 Å. At a charge of 0, with one unpaired electron and 55% of the atoms' spin on one N, it has 2 Bi at 2.28 to 2.39 Å and 2 Y at 2.35 to 2.45 Å, where O had 2 Y at 2.22 to 2.35 Å and 2 Bi at 2.22 to 2.64 Å. At a charge of +1, it has 2 Bi at 2.18 to 2.32 Å and 2 Y at 2.37 to 2.54 Å, where O had 2 Y at 2.22 to 2.35 Å and 2 Bi at 2.22 to 2.64 Å, and lies 0.4 Å off the site. At a charge of +3, with two unpaired electrons and 79% of the atoms' spin on one N and one O, it has 1 O at 1.27 Å and 1 Bi at 2.69 Å, where O had 2 Y at 2.22 to 2.35 Å and 2 Bi at 2.22 to 2.64 Å (of which 2 Y are now 2.59 to 3.31 Å away and 1 Bi is now 2.48 Å away), and lies 1.0 Å off the site, and one O atom has moved 0.9 Å towards the defect's site.", "These energies put the crystal 65 meV per atom above its competing phases of other formulas, so it is taken as level with them, which narrows the chemical potentials' range or fixes them.", "At a charge of 0 the defect can capture an electron from the conduction-band bottom, which frees 3.00 eV. The atoms then move, by 3.9 amu^½ Å in mass-weighted distance, and give 0.99 eV to phonons, so the emission peaks at 2.01 eV. Of that relaxation, 0.34 eV is the correction for the cell's size, mostly for the ions' polarisation beyond it. The motion and its forces are only those within the cell. By the forces that set off that motion, the phonons' mean energy is 43 meV, and so the Huang–Rhys factor is 23. That makes the band 0.48 eV wide at half its height in the cold, and 0.59 eV at 300 K. The two states' parabolas cross 1.0 eV up, which is the classical barrier to capture without light. Any error in HSE06's gap passes into these energies. Stiff modes rule the phonons' mean energy, so the Huang–Rhys factor is a lower bound. The electron is taken from its band's edge, though by this method it first traps itself in this crystal, by 0.79 eV, which would lower the zero-phonon line by as much. In our tests in GaN, this method's emission peaks were 0.15 to 0.9 eV too low.", "N₂ and O₂ are taken as no richer than at 1000 K and 1 bar, and all else is at 0 K. No growth is in equilibrium with so unstable a crystal. Its own atoms' chemical potentials are on average 0.07 eV higher than those that are used, and one element's may be many times that, which would shift the formation energies, but not the levels.", "The charge 0 is stable by only 0.02 eV, which is within this method's error, so it may not be stable at all. No charge more positive than +3 was calculated, though it may reach one, so a level may be missing, and the formation energy too high. Each charge's spin was chosen at a k-point that splits degenerate levels, and in PBEsol unless another came close there, so a higher one may be the true one. Only the nearest neighbours are listed, so longer bonds may be left out. In such a compound of Bi, HSE06's gap may be too wide as well as too narrow, and the levels' depths err with it. The edges' error also passes into the formation energies of charged states, and of those with a shallow or localised carrier.", "The remaining notes are on the crystal's structure and ground state.", "Another structure of this formula, one built by analogy in space group C2/c, lies 14 meV per atom below the crystal.", "Without spin–orbit coupling, a wide gap in r²SCAN of an oxide of Bi is typically within about 10% of the measured edge of absorption."]}, "run_times": {"this_property": ["Our DFT code, r²SCAN single point (10 atoms, 4×4×4 k-mesh): 9 s on 4 vCPUs (Intel Xeon Platinum 8488C).", "Our DFT code, HSE06 single point with band energies (10 atoms, 3×3×3 k-mesh, bands at 4 k-points): 24 s on 16 vCPUs (AMD EPYC).", "Our DFT code, r²SCAN single point with band energies (10 atoms, 5×5×5 k-mesh, bands at 4 k-points): 8 s on 4 vCPUs (AMD EPYC).", "Our DFT code, r²SCAN DFPT Γ-point phonons, permittivity and Born charges with their ground state (10 atoms, 4×4×4 k-mesh, further k-points of its own for the field's response): 20 s on 16 vCPUs (AMD EPYC).", "pydefect, finite-size charge corrections, 25 runs: 2 to 4 s each on 4 vCPUs (AMD EPYC), summing to 73 s.", "Its runs, timed or not, include those on the perfect crystal, and any on an element, but not those behind its hull of competing phases."]}}